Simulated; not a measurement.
{"formula": "La2Ni4PdSb3", "space_group": "P-4m2", "property": "Bader charges", "method": {"name": "r²SCAN, with Bader's analysis of the density", "program": "our DFT code", "known_error": "In our tests on over 100 crystals, our DFT code's and VASP's mean charges of an element differed by 0.01 e in the median, and by about 0.3 e at most, in perchlorates, where our DFT code's match a calculation with all the electrons."}, "notes": ["Sites are numbered by element in the order of the structure's list, and are given only where an element's atoms differ by 0.05 e or more.", "A Bader charge is not an oxidation state: in a salt it's usually smaller, and in an alloy it also counts how the atoms share the space.", "Our own script averages the atoms' charges, and gives any maximum of the density on a bond between two like atoms of a non-metal or metalloid to those atoms.", "Electrons between the atoms, as in an electride, count as an atom's unless the density has a maximum there.", "The values leave out spin–orbit coupling."], "structure": {"cell": {"a": 4.371, "c": 10.164}, "sites": [["La", "2g", 0, 0.5, 0.2505], ["Ni", "1a", 0, 0, 0], ["Ni", "1b", 0.5, 0.5, 0], ["Ni", "2g", 0, 0.5, 0.6269], ["Pd", "1c", 0.5, 0.5, 0.5], ["Sb", "1d", 0, 0, 0.5], ["Sb", "2g", 0, 0.5, 0.8723]], "relaxed_in": "r²SCAN", "starting_structure": "a calculated one from the Alexandria database"}, "values": {"mean_charges_e": {"La": 1.56, "Ni": -0.34, "Pd": -0.59, "Sb": -0.4}, "charges_of_unlike_sites_e": {"Ni1": -0.31, "Ni2": -0.31, "Ni3": -0.36, "Sb1": -0.27, "Sb2": -0.46}, "mean_basin_volumes_Å3": {"La": 21.6, "Ni": 15.0, "Pd": 19.7, "Sb": 23.8}}, "ground_state": {"method": "r²SCAN", "program": "our DFT code", "energy_above_hull_meV_per_atom": 45, "magnetic_order": "none"}, "run_times": {"this_property": ["Our DFT code, r²SCAN single point with Bader charges (10 atoms, 432 k-points): 63 s on 4 vCPUs (AMD EPYC)."]}}